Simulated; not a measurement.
{"formula": "Sr2Ag4SbAs3", "space_group": "P-4m2", "property": "optical response and colour of a metal", "method": {"name": "r²SCAN", "program": "dft", "known_error": "In our tests on 21 metals, its reflectance near 633 nm missed the measured one by 4 percentage points in the median, but by 19 to 28 in copper, TiN and AuAl₂, and in an earlier test by 38 in VN."}, "notes": ["The spectrum is that of independent particles, without local fields or spin–orbit coupling. The free electrons' damping isn't calculated, but taken as 0.1 eV. The transitions between bands are smeared by 0.1 eV, and their lifetimes, which would smooth peaks and dips, are left out.", "A reflectance is a flat surface's at normal incidence, and the colour is that of its mirror reflection in daylight. They and ε are means over polarisations. The film is free-standing and has that mean ε, and the sunlight is AM1.5G. The sphere is far smaller than the wavelength, and a value for a range is a mean over photon energy. The dip is the lowest clear local minimum from 390 to 750 nm, and its place is only rough.", "r²SCAN puts the filled d bands of Ag too high, so any transitions from them begin too low, in a true metal by some tenths of an eV.", "The lowest plasmon is taken as the first energy at which ε₁ rises through zero with an ε₂ under 2, or under 5 if that zero is sharp. The strongest peak of energy loss can lie far higher. Over 8 eV ε₁ often grazes zero, so the plasmon can be many eV wide, and another zero could have counted. Its energy hasn't been tested against measurement."], "values": {"unscreened_plasma_energy_of_free_electrons_eV": 4.2, "least_unscreened_plasma_energy_over_polarisations_eV": 1.21, "polarisation_of_plasmon_and_onset": "across c", "lowest_plasmon_eV": 12.7, "interband_onset_eV": null, "reflectance_percent": {"450 nm": 37, "550 nm": 34, "633 nm": 34, "650 nm": 35}, "permittivity_at_633_nm": {"ε1": 6.3, "ε2": 5.7}, "dip_in_reflectance": {"wavelength_nm": 600, "reflectance_percent": 31}, "interband_ε2": {"0.5 eV": 41, "0.75 eV": 18, "1 eV": 9.2, "1.25 eV": 7.1, "1.5 eV": 5.4, "2 eV": 5.7, "3 eV": 10, "5 eV": 6.4}, "colour_CIELAB": {"L*": 65, "a*": 0, "b*": -4, "C*": 4}, "sunlight_absorbed_by_an_opaque_piece_percent": 50, "daylight_through_a_10_nm_film_percent": 41, "width_of_hyperbolic_range_eV": 0.85, "absorption_of_a_small_sphere_in_water_um2_per_um3": {"400 to 700 nm": 16, "700 to 1350 nm": 10}, "mean_interband_ε2_from_800_to_2500_nm": 14}, "structure": {"cell": {"a": 4.468, "c": 11.617}, "sites": [["Sr", "2g", 0, 0.5, 0.2305], ["Ag", "1a", 0, 0, 0], ["Ag", "1b", 0.5, 0.5, 0], ["Ag", "2g", 0, 0.5, 0.6453], ["Sb", "1c", 0.5, 0.5, 0.5], ["As", "1d", 0, 0, 0.5], ["As", "2g", 0, 0.5, 0.8641]], "relaxed_in": "r²SCAN", "starting_structure": "a calculated one from the Alexandria database"}, "ground_state": {"method": "r²SCAN", "program": "dft", "energy_above_hull_meV_per_atom": 62, "magnetic_order": "none"}, "notes_on_the_results": {"notes": ["The free electrons' plasma energy is 4.20 eV (5.1 across c and 1.2 along c). The plasmon is given for light polarised across c, where the crystal conducts best. That polarisation's ε₁ first rises through zero at 1.95 eV, but with an ε₂ of 4.8 that is too damped to count as a plasmon. With such a loss a zero counts only if its width is under a fifth of its energy, and this one's width is 0.85 eV. The lowest zero that is sharp, or has little loss, is the plasmon at 12.70 eV.", "Up to 8 eV, the mean ε₂ of the transitions between bands has a local peak of 13 at 3.6 eV. For light polarised across c, the ε₂ of the transitions between bands is already over 1 at 0.3 eV, the lowest energy that is looked at, so no onset is given. A clear window, in which it stays under 1 just above the plasmon, is looked for only where the plasmon lies under 5 eV.", "At 633 nm, by axis, ε is 0.13 + 4.8i across c and 19 + 7.5i along c. Depending on the polarisation, it reflects 30% across c and 41% along c, a contrast of 11 points.", "Between 0.5 and 5 eV, a small sphere of it in water absorbs with its most prominent peak at 1.71 eV, where its cross-section for each volume is 26 μm² per μm³ and ε is −3.2 + 4.9i for the polarisation that absorbs most. By 5 eV that cross-section has risen further, to 77. The sphere's plasmon needs ε₁ near −3.5 and a small ε₂.", "From 0.76 eV to 1.61 eV the crystal is hyperbolic: ε₁ is negative for one polarisation and positive for another, and in both larger in size than ε₂. The loss matters least at 1.02 eV, where ε is −26 + 13i across c and 12 + 5.8i along c. Its lower end is set by the positive ε₁, and just beyond it ε is 9.6 + 9.6i along c. Its upper end is set by the negative ε₁, and just beyond it ε is −5.0 + 5.0i across c."]}, "run_times": {"this_property": ["r²SCAN single point with independent-particle optics (10 atoms, 256 k-points, 128-point k-mesh for the optics, 156 bands, k·p interpolation between the k-points): 2.2 min on 4 vCPUs (AMD EPYC)."]}}